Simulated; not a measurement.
{"formula": "Y12Co6Ag", "space_group": "Im-3", "property": "relaxed structure and formation energy", "method": {"name": "r²SCAN", "program": "dft", "known_error": "On magnetic metals in our tests, it missed measured formation enthalpies by 0.08 eV per atom and volumes by 2% on average. Its competing phases and elements may have used any of our builds. Put on one zero, their energies agreed within 0.13 meV per atom in nine of ten, but about one magnetic run in fifty ended in another state."}, "notes": ["A learned potential took the relaxation's first steps, and DFT finished it. No distortion of lower symmetry was looked for, except any that an order of spins or orbitals brings, so the crystal may be unstable against one.", "The hull is built from a list of measured and predicted phases of these elements, in the same method. Most of those were relaxed by a learned potential and then loosely by DFT, which in a few left the potential's cell as it was.", "In our tests the cohesive energies of 22 transition metals missed by 0.4 eV per atom on average, and a compound carries its elements' errors in proportion.", "The states at the Fermi level are averaged over about 0.1 eV.", "The formation energy is relative to hcp Y (ferromagnetic in r²SCAN, unlike the real metal; the moments lower that metal by about 40 meV per Y atom), ferromagnetic fcc Co (lower in r²SCAN than its usual form) and fcc Ag.", "Our list of phases has no other structure of this formula, so none was compared.", "r²SCAN puts the magnetic metals Cr, Fe and Co too low in energy beside many of their compounds, so one that has been made can seem unstable, most of all where that element is among its competing phases. In our tests, the formation energies of CoSb, Co₂P, Zr₂Co, HfCo₂, FeGe, FeSi and Cr₃Si lay about 0.1 to 0.2 eV per atom above measured ones, but those of Pt's alloys with Cr or Fe (CrPt₃, FePt, FePt₃ and Fe₃Pt) lay about as far below.", "r²SCAN can give a metal moments that are too large, or that the real one lacks, and can choose the wrong order."], "values": {"formation_energy_eV_per_atom": -0.076, "energy_above_hull_meV_per_atom": 32, "cohesive_energy_eV_per_atom": 4.32, "band_gap_eV": 0.0, "states_at_fermi_level_per_eV_per_atom": 0.84, "unenhanced_sommerfeld_coefficient_mJ_per_K2_per_mol_of_atoms": 1.97, "density_g_per_cm3": 5.56, "volume_Å3_per_atom": 24.04, "magnetic_order": "ferrimagnetic", "kind_of_order_is_decided_in_this_method": true, "net_moment_μB_per_formula_unit": 0.73, "dimensions_of_bonding": 3, "is_polar": false, "nearest_neighbours_Å": {"Co–Co": 2.16, "Y–Co": 2.7, "Y–Ag": 3.48}, "neighbours": {"Y": "4 Co (1 at 2.70, 2 at 2.89 and 1 at 3.51 Å), 1 Ag at 3.48 Å and 10 Y at 3.55 to 3.84 Å", "Co": "1 Co at 2.16 Å and 8 Y (2 at 2.70, 4 at 2.89 and 2 at 3.51 Å)", "Ag": "12 Y at 3.48 Å [icosahedron]"}, "lowest_mixture_of_other_formulas": [{"formula": "YCo", "space_group": "R-3m", "share_of_atoms": 0.632, "formation_energy_eV_per_atom": -0.116, "structure_is_from": "the Materials Project"}, {"formula": "Y", "share_of_atoms": 0.21}, {"formula": "Y2Ag", "space_group": "Pnma", "share_of_atoms": 0.158, "formation_energy_eV_per_atom": -0.221, "structure_is_by_analogy": true}], "energy_above_that_mixture_meV_per_atom": 32}, "structure": {"cell": {"a": 9.703}, "sites": [["Y", "24g", 0, 0.1924, 0.3023], ["Co", "12e", 0.1113, 0, 0.5], ["Ag", "2a", 0, 0, 0]], "relaxed_in": "r²SCAN", "before_relaxation": {"source": "a calculated one from the Alexandria database", "space_group": "Im-3", "cell": {"a": 9.675}, "sites": [["Y", "24g", 0, 0.1947, 0.3026], ["Co", "12e", 0.1126, 0, 0.5], ["Ag", "2a", 0, 0, 0]]}}, "notes_on_the_results": {"notes": ["The relaxed crystal is itself among the listed phases, one from Alexandria."]}, "run_times": {"relaxation_and_ground_state": ["The learned potential PET-OMat, first guess at the structure, which DFT may not use (19 atoms): 9 s on 4 vCPUs (Intel Xeon).", "r²SCAN single point, 5 runs (19 atoms): from 15 s (5×5×5 k-mesh, light settings) to 74 s (5×5×5 k-mesh, spin-polarised, light settings) on 4 vCPUs, summing to 3.5 min.", "r²SCAN single point, 4 runs (spin-polarised): from 8 s (19 atoms, 5×5×5 k-mesh, light settings) to 99 s (38 atoms, 108 k-points) on 16 vCPUs, summing to 3.1 min.", "r²SCAN relaxation, 2 runs (spin-polarised, 5 steps): 28 s (19 atoms, 5×5×5 k-mesh) and 78 s (38 atoms, 54 k-points) on 16 vCPUs.", "r²SCAN single point, 2 runs (spin-polarised, light settings): 3.1 min (38 atoms, 54 k-points) and 7.5 min (19 atoms, 5×5×5 k-mesh) on 16 vCPUs (Intel Xeon).", "r²SCAN single point (38 atoms, 54 k-points, spin-polarised, light settings): 40 s on one H100 GPU.", "r²SCAN single point with band energies (19 atoms, 6×6×6 k-mesh, bands at 35 k-points, spin-polarised): 4 s on one H100 GPU.", "r²SCAN single point with band energies, 2 runs (19 atoms, 6×6×6 k-mesh, spin-polarised): 34 s (bands at 37 k-points) and 34 s (bands at 38 k-points) on 16 vCPUs (AMD EPYC).", "Together these used 4.7 vCPU-hours and 44 s of an H100."]}}